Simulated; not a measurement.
{"formula": "Cr2TaSe6", "space_group": "C2/m", "property": "magnetocrystalline anisotropy and orbital moments", "method": {"name": "r²SCAN with spin–orbit coupling, in the projected form, by second variation, summed by tetrahedra", "program": "dft", "known_error": "On 20 ferromagnetic metals in our tests, given their measured structures and orders, it had the measured easy direction for 16 and the anisotropy constant within a factor of two for 10, but another order can reverse its sign. r²SCAN has no unique form for spins that can tilt. On 60 random magnets with small cells, in the DFT code but with smearing, older PAW data and coarser k-meshes, the spin–orbit part in its multicollinear form, which we trust less, differed from the projected form's by a median of 21%, and had the other sign for 6. In the projected form, second variation came within 10% of self-consistent runs for 56 of the 58 of those that had both."}, "notes": ["With so heavy an element, second variation can be a third off a self-consistent result.", "The anisotropy is for 0 K, and includes the dipolar energy. We haven't tested the orbital moments against measurements.", "An element's sites are numbered as they come in the structure.", "The remaining notes are on the crystal's structure and ground state.", "Without a U, r²SCAN+rVV10 can turn an insulating sulfide or selenide with moments into a metal, as r²SCAN did GaV₄S₈ in our tests, though most such metals had no gap in HSE06 either.", "r²SCAN+rVV10 can give a metal moments that are too large, or that the real one lacks, and can choose the wrong order."], "caution": "Some of these results are doubtful; see the notes after them.", "structure": {"cell": {"a": 15.904, "b": 3.531, "c": 7.401, "beta": 107.54}, "sites": [["Cr", "4i", 0.3351, 0, 0.6712], ["Ta", "2a", 0, 0, 0], ["Se", "4i", 0.168, 0, 0.0879], ["Se", "4i", 0.1712, 0, 0.572], ["Se", "4i", 0.5015, 0, 0.747]], "relaxed_in": "r²SCAN+rVV10", "starting_structure": "a calculated one from the Alexandria database"}, "values": {"anisotropy_constant_MJ_per_m3": 0.021, "anisotropy_energy_meV_per_magnetic_atom": 0.013, "easy_axis": "b", "hard_axis": "[−0.47 0 1]", "direction_is_clear_of_the_k_point_error": false, "spin_magnetisation_T": 0.31, "orbital_moments_μB": {"spins along b": {"Cr": 0.003, "Ta": -0.005, "Se1": 0.012, "Se2": 0.006, "Se3": 0.005}, "spins along [0.46 0 1]": {"Cr": -0.001, "Ta": -0.013, "Se1": 0.008, "Se2": 0.014, "Se3": 0.002}}}, "ground_state": {"method": "r²SCAN+rVV10", "program": "dft", "energy_above_hull_meV_per_atom": 26, "magnetic_order": "ferromagnetic", "kind_of_order_is_decided_in_this_method": false}, "notes_on_the_results": {"notes": ["Spin–orbit coupling is added to the collinear state by second variation. In r²SCAN the spin moments within atomic spheres are Cr 2.75, Ta 0.09, Se1 −0.11, Se2 −0.17, Se3 −0.06 μB.", "The easiest direction comes out as b. Spins along [0.46 0 1] cost 0.013 meV per magnetic atom more, and along [−0.47 0 1], the hardest, 0.252. The barrier between the first two is K = 0.021 MJ/m³, to within about 0.067 from the k-points and how they are summed. K is too near its error, so which direction is easier isn't settled.", "In meV per magnetic atom, the energy along [0.46 0 1] less that along b is made of −0.018 from spin–orbit coupling in second variation with smearing, +0.018 from removing the smearing and +0.013 from the dipolar fields between the atoms (without a sample's shape). Half the change in each element's spin–orbit energy is Cr −0.029, Ta −0.007, Se +0.012. That splits what two elements cause together equally between them, and would add up to the first part if second order were exact. The shares leave out what removing the smearing adds, so they are at best a rough guide to which element causes the anisotropy.", "Orbital moments are means over a site's atoms, projected on orthogonalised (Löwdin) atomic orbitals, in second variation, and positive where parallel to the atom's spin.", "The anisotropy field 2|K|/M would be 0.170 T and the hardness 0.52, but no field, magnetic hardness or energy product is given as a value, since K's sign isn't settled.", "The dipolar part is summed over the spin density of the run without spin–orbit coupling. It leaves out each atom's field on itself, taking an atom to be all the points that lie nearest to it.", "In its projected form, r²SCAN sees the spin density only along the direction that is being tested, so a tilt of the spins away from that direction has no exchange field.", "The finest k-mesh has 6,075 points. The directions' energies are summed on it by tetrahedra, which have no smearing but converge more slowly with the k-mesh. The density, the spin and orbital moments and the elements' shares have a Gaussian smearing of 0.1 eV. The PAW data and the cutoff, of 528 eV, are the defaults of the DFT code.", "The remaining notes are on the crystal's structure and ground state.", "The magnetic order is undecided, since the lowest states are too close to rank with confidence."]}, "run_times": {"this_property": ["r²SCAN single point (9 atoms, 225 k-points, spin-polarised): 52 s on 8 vCPUs (Intel Xeon).", "NumPy and SciPy, dipolar sum over the spin density: 9 s on 8 vCPUs (Intel Xeon).", "r²SCAN single point with force-theorem magnetic anisotropy, continued from the converged state, 2 runs (9 atoms, 225 k-points, spin-polarised): 7.4 min (1,800-point k-mesh for the non-self-consistent bands) and 21 min (6,075-point k-mesh for the non-self-consistent bands) on 8 vCPUs (Intel Xeon).", "Together these used 3.9 vCPU-hours."]}}